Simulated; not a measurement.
{"formula": "C4H6ClCuN10", "space_group": "P2/c", "property": "Bader charges", "method": {"name": "r²SCAN+rVV10, with Bader's analysis of the density", "program": "our DFT code", "known_error": "In our tests on over 100 crystals, our DFT code's and VASP's mean charges of an element differed by 0.01 e in the median, and by about 0.3 e at most, in perchlorates, where our DFT code's match a calculation with all the electrons."}, "notes": ["Sites are numbered by element in the order of the structure's list, and are given only where an element's atoms differ by 0.05 e or more.", "A Bader charge is not an oxidation state: in a salt it's usually smaller, and in an alloy it also counts how the atoms share the space.", "Our own script averages the atoms' charges, and gives any maximum of the density on a bond between two like atoms of a non-metal or metalloid to those atoms.", "The remaining notes are on the crystal's structure and ground state.", "r²SCAN+rVV10 puts Cu's and Ag's filled d levels too high, so such a compound's gap is typically 0.6 to 1.1 eV too narrow, and can close."], "structure": {"cell": {"a": 8.542, "b": 6.125, "c": 9.855, "beta": 107.14}, "sites": [["Cu", "2e", 0, 0.2097, 0.25], ["C", "4g", 0.1748, 0.0786, 0.9652], ["C", "4g", 0.3228, 0.4006, 0.0996], ["N", "4g", 0.0538, 0.0735, 0.0281], ["N", "4g", 0.189, 0.0409, 0.3561], ["N", "4g", 0.2987, 0.2221, 0.9991], ["N", "4g", 0.3225, 0.0341, 0.825], ["N", "4g", 0.3883, 0.1927, 0.9106], ["H", "4g", 0.2132, 0.4974, 0.5712], ["H", "4g", 0.3411, 0.3338, 0.2055], ["H", "4g", 0.4288, 0.494, 0.094], ["Cl", "2e", 0, 0.5667, 0.25]], "relaxed_in": "r²SCAN+rVV10", "starting_structure": "a measured one from the Crystallography Open Database"}, "values": {"mean_charges_e": {"Cu": 0.88, "C": 0.95, "N": -0.46, "H": 0.1, "Cl": -0.69}, "charges_of_unlike_sites_e": {"C1": 1.6, "C2": 0.3, "N1": -0.58, "N2": -0.75, "N3": -0.85, "N4": -0.06, "N5": -0.06}, "mean_basin_volumes_Å3": {"Cu": 12.8, "C": 7.6, "N": 12.7, "H": 6.4, "Cl": 32.5}}, "ground_state": {"method": "r²SCAN+rVV10", "program": "our DFT code", "energy_above_hull_meV_per_atom": 385, "magnetic_order": "none"}, "notes_on_the_results": {"notes": ["The basins leave out 2% of the cell, where the density is under 0.001 electrons per bohr³."]}, "run_times": {"this_property": ["Our DFT code, r²SCAN+rVV10 single point with Bader charges (44 atoms, 80 k-points): 34 s on 16 vCPUs (AMD EPYC)."]}}